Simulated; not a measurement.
{"material": "amorphous Sb₁₈Ge₅S₅₈Te₁₉", "nominal_atomic_percent": {"Ge": 5.0, "S": 58.0, "Sb": 18.0, "Te": 19.0}, "how_its_cells_were_made": "A learned potential (a NEP) cooled 6 melts of about 100 atoms (starting temperature 1200 K) at 0.7 K/ps, under 0.3 GPa, and another, PET-MAD, annealed them. VASP, in r²SCAN+rVV10 without spin, then relaxed each glass's atoms and volume at 0 K. The melts were cooled under a load, which was chosen to bring six trial glasses near their measured densities. So fast a quench leaves more disorder than a real glass has, and the composition may really crystallise or unmix.", "cell": "Number 2 of 6. One cell's values scatter about the glass's.", "atoms_in_the_cell": {"Ge": 5, "S": 58, "Sb": 18, "Te": 19}, "structure": {"method": "A learned potential's quench, last relaxed in r²SCAN+rVV10 by our DFT code.", "cubic_cell_side_angstrom": 14.234, "positions_angstrom": {"Ge": [[7.86, 6.93, 12.6], [13.69, 12.09, 0.67], [13.29, 9.83, 7.27], [13.02, 4.23, 1.0], [5.14, 0.92, 6.02]], "S": [[10.23, 1.87, 13.95], [8.48, 7.46, 0.4], [4.02, 2.01, 4.5], [2.21, 14.06, 2.27], [11.89, 3.37, 2.71], [10.86, 5.47, 7.8], [7.48, 11.67, 9.08], [4.83, 9.87, 10.35], [8.32, 8.84, 11.47], [11.89, 0.08, 11.5], [7.7, 5.96, 3.64], [12.57, 5.78, 12.32], [8.44, 11.23, 4.89], [4.95, 1.61, 1.09], [3.06, 4.41, 14.02], [8.47, 13.67, 1.57], [10.33, 10.57, 0.45], [5.95, 2.05, 7.77], [2.01, 2.63, 11.18], [5.72, 2.9, 11.67], [2.93, 9.04, 1.29], [1.73, 5.45, 8.18], [13.03, 10.86, 9.27], [11.91, 7.71, 11.96], [5.0, 12.37, 0.78], [0.09, 5.67, 2.09], [11.21, 7.12, 2.97], [10.03, 4.81, 6.06], [4.16, 10.24, 8.42], [11.58, 2.05, 8.61], [1.78, 7.37, 4.88], [0.97, 7.68, 13.27], [11.78, 10.34, 5.68], [10.62, 13.01, 7.84], [8.42, 3.66, 6.59], [2.27, 9.24, 13.6], [3.91, 13.43, 6.7], [13.44, 10.71, 2.45], [9.05, 7.88, 6.28], [7.42, 11.75, 12.71], [11.42, 5.21, 13.98], [8.72, 1.78, 10.54], [6.65, 4.42, 0.4], [8.89, 5.13, 11.82], [10.64, 1.39, 5.15], [12.46, 13.89, 0.98], [14.16, 1.61, 5.25], [6.99, 14.15, 5.27], [13.78, 2.92, 13.64], [13.38, 10.96, 12.99], [4.18, 8.49, 7.37], [4.22, 13.67, 12.07], [5.63, 6.82, 12.25], [7.82, 2.53, 2.9], [1.09, 10.34, 6.61], [5.82, 6.56, 10.21], [1.85, 8.47, 9.89], [13.34, 7.66, 7.52]], "Sb": [[3.68, 4.42, 11.61], [6.24, 11.97, 6.17], [1.96, 2.25, 13.62], [9.39, 1.4, 7.32], [10.96, 2.34, 11.44], [8.71, 5.13, 1.55], [9.54, 10.28, 6.86], [9.05, 8.03, 3.86], [6.89, 8.8, 9.49], [7.55, 1.62, 0.52], [12.67, 5.39, 3.96], [7.38, 3.95, 10.21], [4.67, 13.88, 2.71], [1.62, 7.95, 7.35], [12.96, 8.74, 13.98], [5.58, 3.54, 2.59], [7.3, 11.57, 0.97], [10.57, 13.67, 13.65]], "Te": [[10.98, 10.0, 10.17], [14.01, 13.59, 4.53], [11.0, 10.93, 2.62], [5.47, 8.54, 3.81], [6.57, 13.94, 12.18], [13.93, 14.18, 8.83], [2.6, 5.14, 4.74], [5.31, 8.37, 1.08], [5.03, 5.37, 6.04], [1.04, 6.3, 10.38], [12.83, 4.02, 7.99], [1.72, 12.49, 9.8], [9.49, 12.5, 9.94], [4.27, 10.98, 4.33], [1.18, 1.69, 7.37], [11.27, 13.32, 5.12], [4.02, 13.87, 9.53], [1.91, 12.66, 0.32], [4.21, 3.76, 8.12]]}}, "density": {"method": "The volume that VASP's r²SCAN+rVV10 gave after the learned potential's quench.", "known_error": "It was about 4% under the measured density in 32 chalcogenide glasses and films.", "g_per_cm3": 3.94}, "thermal_conductivity": {"method": "Calculated by the harmonic theory of Allen and Feldman, in r²SCAN+rVV10 without spin, by our plane-wave PAW DFT code. That relaxed the cell's atoms again at its volume, to 0.003 eV/Å, and found its force constants by perturbation theory, at 300 eV and Γ. They were interpolated to 4×4×4 wavevectors. The long-ranged forces of the Born charges are left out in this cell, where the filled and empty levels at that k-point, which may be a defect's, lie within 0.5 eV, and the levels there are smeared by 0.05 eV. A mode's diffusivity sums its couplings to the others by the heat flux, and we gave that sum's delta function a Gaussian's standard deviation of 0.47 meV, which is four spacings of the lower half of the modes. The modes have Bose–Einstein statistics, and the structure is frozen at every temperature. Anharmonicity, the long free paths of sound waves, any electrons' heat and a film's interfaces are left out.", "known_error": "It usually reads low, and it failed its check on changes. For about 35 chalcogenide glasses and films at room temperature, it gave a median of about 0.75 of the measured value, and 0.6 to 1.15 for eight in ten. Most bulk selenides read about 0.7, as did Ge₂Sb₂Te₅, the best-measured film, while one laboratory's films and two Te-rich glasses mostly read high. It followed the changes among bulk Ge–Ga–Se glasses, but among like tellurides it did worse than assuming none. Other temperatures are unchecked, and many such glasses soften or crystallise below 600 K.", "at_300_k_w_per_m_k": 0.15, "along_x_y_and_z_at_300_k_w_per_m_k": [0.161, 0.161, 0.129], "by_temperature_w_per_m_k": {"100 K": 0.134, "150 K": 0.143, "200 K": 0.147, "250 K": 0.149, "300 K": 0.15, "400 K": 0.151, "500 K": 0.152, "600 K": 0.152}}, "run_times": ["r²SCAN+rVV10 relaxation, perturbation theory and Allen–Feldman sums in our DFT code (100 atoms): 438 s on 16 vCPUs (AMD EPYC)."]}